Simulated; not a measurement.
{"formula": "EuNiGe2", "space_group": "Cmcm", "property": "Bader charges", "method": {"name": "r²SCAN, with Bader's analysis of the density", "program": "our DFT code", "known_error": "In our tests on over 100 crystals, our DFT code's and VASP's mean charges of an element differed by 0.01 e in the median, and by about 0.3 e at most, in perchlorates, where our DFT code's match a calculation with all the electrons."}, "notes": ["Sites are numbered by element in the order of the structure's list, and are given only where an element's atoms differ by 0.05 e or more.", "A Bader charge is not an oxidation state: in a salt it's usually smaller, and in an alloy it also counts how the atoms share the space.", "Our own script averages the atoms' charges, and gives any maximum of the density on a bond between two like atoms of a non-metal or metalloid to those atoms.", "Electrons between the atoms, as in an electride, count as an atom's unless the density has a maximum there.", "The remaining notes are on the crystal's structure and ground state.", "r²SCAN puts Eu's filled 4f levels too high, which narrows the gap of a compound of divalent Eu or closes it, and its volume can be 5% too small. It also binds trivalent Eu too weakly, by about 0.6 eV for each Eu atom beyond its usual error, in our test against measurement.", "r²SCAN can choose the wrong magnetic order in a metal."], "structure": {"cell": {"a": 4.279, "b": 16.82, "c": 4.162}, "sites": [["Eu", "4c", 0, 0.1082, 0.25], ["Ni", "4c", 0, 0.318, 0.25], ["Ge", "4c", 0, 0.4564, 0.25], ["Ge", "4c", 0, 0.75, 0.25]], "relaxed_in": "r²SCAN", "starting_structure": "a calculated one from the Materials Project"}, "values": {"mean_charges_e": {"Eu": 1.36, "Ni": -0.45, "Ge": -0.45}, "charges_of_unlike_sites_e": {"Ge1": -0.69, "Ge2": -0.22}, "mean_basin_volumes_Å3": {"Eu": 19.0, "Ni": 14.6, "Ge": 20.6}}, "ground_state": {"method": "r²SCAN", "program": "our DFT code", "energy_above_hull_meV_per_atom": 0, "magnetic_order": "antiferromagnetic"}, "run_times": {"this_property": ["Our DFT code, r²SCAN single point with Bader charges (16 atoms, 288 k-points, spin-polarised): 2.8 min on 16 vCPUs (AMD EPYC)."]}}